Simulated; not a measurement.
{"material": "amorphous SiO₂/largely crystalline HfO₂ with an oxide layer of 75% Al and 25% Hg", "family": "dipole layers between amorphous silica and largely crystalline hafnia", "design": {"dopant": "Al", "codopant": "Hg", "share": 25}, "added_cations_1e14_per_cm2": {"Al": 5.44, "Hg": 1.81}, "method": "Learned potentials made this structure. NEP89 quenched the two films, and PET-MAD relaxed them, and then, with every mass set to 25 u, melted the middle of the stack at 5000 K, held it at 3200 K for 4.5 ps, cooled it to 1400 K in 9 ps and then to 100 K, and relaxed it. r²SCAN at 500 eV (PAW, Γ point, dipole correction) then relaxed it for up to 12 steps, towards 0.12 eV/Å. Atoms tagged 0 stayed where the potentials put them, and those tagged 2 moved as one body. The undoped stacks' and crystalline oxides' values were calculated beforehand in the DFT code, with the same PAW files. A threshold shift is the vacuum step of a blank, which is the same stack with a layer of HfO₂, less this stack's.", "check_against_measurements": "This method missed its check: for six elements, differences between mean shifts were 0.32 V off, where 0.25 was allowed and predicting no change gives 0.44. That supports a large change's direction, and not its size. The other quantities are unchecked. Measured with Al alone, in other stacks: +40 mV for each 10¹⁴/cm² (Suarez-Segovia et al., IEEE Electron Device Letters), and +0.12 V for 0.56 nm of its oxide (Zheng et al., IEEE Transactions on Electron Devices, 2022). No measured shift was compared for Hg.", "limits": "There is no silicon channel, gate metal or fixed charge, and the layer was put at the interface by hand. The potentials have no explicit long-range electrostatics. PET-MAD's energies favour large dipoles more than r²SCAN's do, so it probably exaggerates differences between layers. The slab's free faces can set its gap. The melt's height is fixed by an assumed volume for each oxide, which the added thickness mostly repeats.", "note": "This is one small glass. Its step scatters from glass to glass by 0.6 to 1.2 V, depending on the layer, so only the mean of many is a prediction. A state's shares are as the DFT code divides it among the atoms, and another division would give other shares.", "zero_of_the_shifts": "The blank only adds HfO₂ to HfO₂, which should shift nothing, yet its vacuum step lies 0.26 ± 0.05 V from that of the stack with no layer, for an unknown cause. So the zero of these shifts is unsure by about that much, and those from the blank were mostly more negative than the measured ones.", "threshold_shift_of_all_cells_V": {"mean": -0.363, "standard_error": 0.088, "cells": 101, "mean_from_the_stack_with_no_layer": -0.082}, "r2SCAN": {"vacuum_step_hafnia_less_silica_eV": 0.947, "slab_gap_eV": 2.187, "highest_filled_state_shares": {"Si": 0.0, "O": 0.94, "Hf": 0.06, "Al": 0.0, "Hg": 0.0}, "lowest_empty_state_shares": {"Si": 0.04, "O": 0.53, "Hf": 0.02, "Al": 0.03, "Hg": 0.38}, "threshold_shift_V": -1.343, "largest_force_left_eV_per_angstrom": 0.071, "dopants": {"Al": {"effective_coordination_number": 4.22, "oxygen_bond_angstrom": 1.807, "share_of_its_oxygens_on_Si": 0.45, "share_of_its_oxygens_on_Hf": 0.6}, "Hg": {"effective_coordination_number": 2.7, "oxygen_bond_angstrom": 2.167, "share_of_its_oxygens_on_Si": 0.8, "share_of_its_oxygens_on_Hf": 0.4}}, "Si_O_Si_bridges": 41, "oxygens_on_one_Si": 14, "O_O_bonds": 0}, "structure_from_the_learned_potentials": {"cell_angstrom": [10.5, 10.5, 30.0], "elements": "Si O O Si Si Si Si O O Si Si O Si O O O O O O Si O O Si O O O O Si O Si O Si O O O O O O Si O O O Si O Si O Si Si O Si O Si Si O O Si O O O O O O O Si O Si O O O O O O O O O O Hf O O O O O O Hf Hf O Hf Hf Hf Hf O Hf O O Hf Hf Hf O O O O O O Hf Hf O O O O O O O Hf O O Hf O O O O O Hf O Hf O O O O O O O Hf O Hf O Hf Hf O O O Hf O Hf Hf O Al O Al Al Al O Al O O O Hg O Al Hg O O O O", "tags": "1110011111001010100011011001101010001010101110000111001010011011011101011112112112111111121112112111212211211121221112212111221212211211211122111111111111111111111", "positions_angstrom": [[9.625, 7.45, 14.671], [3.349, 5.586, 12.996], [9.149, 4.225, 13.247], [3.596, 3.694, 6.848], [5.059, 10.08, 8.668], [7.794, 4.42, 12.327], [4.086, 5.888, 14.494], [1.486, 1.75, 12.312], [0.592, 2.124, 17.351], [0.538, 0.894, 13.41], [6.963, 6.134, 8.435], [6.933, 4.547, 8.726], [9.142, 10.073, 11.278], [4.485, 0.013, 5.458], [6.491, 8.32, 12.258], [4.47, 0.942, 7.972], [4.031, 1.298, 12.672], [0.477, 1.61, 8.115], [4.698, 9.013, 7.52], [1.615, 8.083, 7.307], [4.364, 4.738, 10.804], [10.233, 5.82, 9.584], [4.222, 6.594, 6.801], [0.643, 4.59, 11.826], [8.092, 3.709, 10.904], [10.227, 4.294, 7.457], [6.672, 10.283, 8.834], [3.926, 9.113, 11.485], [6.974, 3.409, 13.301], [5.058, 1.201, 6.455], [10.292, 6.668, 13.352], [3.952, 9.093, 6.056], [10.001, 10.463, 9.944], [4.401, 7.62, 5.52], [2.312, 8.982, 6.098], [0.42, 6.954, 7.234], [10.301, 2.034, 14.324], [8.428, 6.353, 7.733], [4.323, 3.366, 9.909], [5.656, 6.439, 7.543], [10.125, 10.386, 12.571], [4.059, 3.789, 8.396], [2.829, 1.207, 11.553], [3.266, 2.212, 10.382], [7.241, 3.257, 9.622], [4.502, 2.638, 6.004], [7.608, 0.792, 7.936], [0.862, 3.185, 7.932], [8.03, 2.126, 8.807], [7.473, 7.475, 11.312], [8.785, 8.793, 14.502], [0.944, 5.029, 10.304], [9.959, 5.845, 7.973], [2.048, 3.235, 6.832], [7.909, 0.595, 11.385], [10.395, 0.1, 8.369], [8.781, 8.461, 11.178], [1.39, 3.783, 9.359], [3.802, 5.15, 6.2], [4.707, 9.708, 10.194], [2.165, 6.048, 10.508], [8.996, 0.065, 7.506], [3.458, 2.812, 17.823], [3.488, 5.974, 11.413], [0.916, 9.347, 8.108], [0.036, 5.077, 13.24], [5.788, 2.68, 10.118], [2.591, 10.095, 11.336], [6.688, 1.162, 6.62], [3.954, 7.517, 11.318], [2.917, 7.122, 7.716], [6.931, 7.041, 9.812], [3.515, 10.314, 20.387], [0.849, 4.464, 14.509], [6.125, 1.299, 19.533], [6.76, 0.211, 24.542], [8.178, 10.168, 15.881], [2.492, 0.04, 17.926], [8.69, 5.988, 22.902], [10.006, 6.43, 17.644], [5.295, 6.884, 14.346], [9.954, 3.947, 22.161], [6.518, 3.779, 20.097], [6.877, 9.819, 19.387], [1.501, 9.588, 16.373], [10.167, 10.497, 16.229], [4.123, 0.992, 18.828], [5.92, 5.651, 19.795], [0.219, 2.343, 21.22], [5.288, 5.788, 23.412], [0.497, 7.913, 20.179], [5.638, 2.206, 21.524], [9.313, 1.99, 19.782], [3.601, 9.379, 23.37], [2.154, 8.933, 19.47], [10.355, 5.952, 21.618], [7.627, 7.566, 22.196], [6.579, 3.681, 17.16], [8.17, 0.978, 17.703], [0.536, 7.848, 15.519], [6.673, 4.789, 24.386], [8.919, 4.182, 18.47], [0.393, 7.488, 22.666], [5.52, 9.83, 23.352], [1.409, 6.415, 16.716], [6.64, 8.262, 20.506], [7.434, 2.654, 22.453], [6.243, 6.048, 21.694], [4.569, 4.441, 15.047], [3.116, 7.807, 20.835], [2.012, 2.451, 22.287], [0.898, 0.32, 20.184], [2.765, 0.522, 22.115], [6.086, 7.858, 23.522], [8.725, 6.33, 15.373], [9.276, 7.858, 18.812], [4.022, 5.199, 19.731], [6.406, 0.243, 21.735], [4.646, 4.074, 22.389], [7.9, 8.94, 17.701], [3.534, 6.519, 23.914], [3.032, 4.136, 21.148], [7.051, 6.297, 18.258], [10.08, 0.597, 18.412], [8.569, 9.245, 22.813], [9.913, 0.779, 22.257], [5.249, 1.063, 16.928], [8.925, 2.375, 24.492], [8.833, 6.842, 20.542], [1.861, 5.614, 21.88], [4.481, 1.265, 22.939], [7.664, 2.724, 18.749], [7.68, 1.211, 14.745], [8.203, 0.903, 23.373], [5.132, 9.525, 18.302], [10.217, 9.367, 21.58], [8.327, 4.03, 23.587], [8.935, 9.742, 19.904], [1.413, 3.478, 19.848], [3.92, 2.334, 20.404], [2.484, 7.646, 22.67], [1.479, 9.578, 22.418], [4.854, 2.94, 16.384], [8.203, 5.245, 17.005], [4.331, 9.377, 13.089], [5.022, 9.82, 16.562], [8.976, 3.598, 15.826], [1.745, 3.221, 18.158], [5.769, 8.444, 13.838], [0.192, 3.236, 15.917], [1.665, 0.097, 14.309], [3.493, 0.229, 14.206], [7.632, 6.006, 12.081], [2.334, 7.84, 17.698], [1.314, 4.404, 16.943], [2.654, 3.325, 13.985], [3.732, 1.826, 15.039], [8.43, 2.742, 14.366], [6.215, 1.115, 12.361], [2.9, 6.363, 15.439], [3.533, 9.635, 15.635], [6.195, 9.383, 15.302], [0.31, 9.182, 18.117]]}, "structure_after_r2SCAN": {"cell_angstrom": [10.5, 10.5, 30.0], "elements": "Si O O Si Si Si Si O O Si Si O Si O O O O O O Si O O Si O O O O Si O Si O Si O O O O O O Si O O O Si O Si O Si Si O Si O Si Si O O Si O O O O O O O Si O Si O O O O O O O O O O Hf O O O O O O Hf Hf O Hf Hf Hf Hf O Hf O O Hf Hf Hf O O O O O O Hf Hf O O O O O O O Hf O O Hf O O O O O Hf O Hf O O O O O O O Hf O Hf O Hf Hf O O O Hf O Hf Hf O Al O Al Al Al O Al O O O Hg O Al Hg O O O O", "tags": "1110011111001010100011011001101010001010101110000111001010011011011101011112112112111111121112112111212211211121221112212111221212211211211122111111111111111111111", "positions_angstrom": [[9.549, 7.341, 14.586], [3.304, 5.55, 12.947], [9.116, 4.152, 13.188], [3.596, 3.694, 6.848], [5.059, 10.08, 8.668], [7.74, 4.405, 12.319], [4.034, 5.798, 14.444], [1.464, 1.661, 12.25], [0.524, 1.983, 17.264], [0.518, 0.822, 13.356], [6.963, 6.134, 8.435], [6.933, 4.547, 8.726], [9.121, 10.034, 11.252], [4.485, 0.013, 5.458], [6.461, 8.305, 12.214], [4.47, 0.942, 7.972], [4.022, 1.165, 12.599], [0.477, 1.61, 8.115], [4.698, 9.013, 7.52], [1.615, 8.083, 7.307], [4.336, 4.681, 10.79], [10.219, 5.811, 9.582], [4.222, 6.594, 6.801], [0.636, 4.523, 11.794], [8.05, 3.693, 10.9], [10.227, 4.294, 7.457], [6.672, 10.283, 8.834], [3.895, 9.044, 11.432], [6.911, 3.403, 13.286], [5.058, 1.201, 6.455], [10.222, 6.603, 13.242], [3.952, 9.093, 6.056], [9.996, 10.449, 9.933], [4.401, 7.62, 5.52], [2.312, 8.982, 6.098], [0.42, 6.954, 7.234], [10.281, 1.966, 14.262], [8.428, 6.353, 7.733], [4.3, 3.314, 9.9], [5.656, 6.439, 7.543], [10.102, 10.304, 12.539], [4.059, 3.789, 8.396], [2.811, 1.124, 11.503], [3.245, 2.152, 10.342], [7.215, 3.246, 9.614], [4.502, 2.638, 6.004], [7.608, 0.792, 7.936], [0.862, 3.185, 7.932], [8.03, 2.126, 8.807], [7.455, 7.456, 11.292], [8.708, 8.68, 14.416], [0.93, 5.019, 10.298], [9.959, 5.845, 7.973], [2.048, 3.235, 6.832], [7.902, 0.564, 11.361], [10.395, 0.1, 8.369], [8.764, 8.427, 11.131], [1.39, 3.783, 9.359], [3.802, 5.15, 6.2], [4.704, 9.685, 10.177], [2.144, 6.04, 10.487], [8.996, 0.065, 7.506], [3.395, 2.649, 17.728], [3.473, 5.932, 11.384], [0.916, 9.347, 8.108], [-0.011, 5.019, 13.184], [5.77, 2.639, 10.081], [2.555, 10.013, 11.252], [6.688, 1.162, 6.62], [3.985, 7.455, 11.221], [2.917, 7.122, 7.716], [6.911, 7.035, 9.796], [3.437, 10.122, 20.275], [0.784, 4.429, 14.472], [6.053, 1.124, 19.438], [6.662, -0.012, 24.431], [8.116, 10.079, 15.799], [2.4, -0.11, 17.832], [8.592, 5.764, 22.79], [9.919, 6.288, 17.528], [5.273, 6.764, 14.277], [9.856, 3.724, 22.049], [6.409, 3.616, 19.979], [6.765, 9.628, 19.363], [1.44, 9.437, 16.278], [10.113, 10.36, 16.106], [4.044, 0.824, 18.729], [5.793, 5.487, 19.689], [0.129, 2.124, 21.131], [5.19, 5.564, 23.3], [0.415, 7.763, 20.053], [5.533, 2.019, 21.43], [9.218, 1.82, 19.678], [3.502, 9.156, 23.258], [2.08, 8.754, 19.376], [10.248, 5.728, 21.52], [7.529, 7.342, 22.084], [6.529, 3.52, 17.054], [8.136, 0.895, 17.53], [0.461, 7.708, 15.426], [6.574, 4.566, 24.274], [8.829, 4.059, 18.397], [0.294, 7.265, 22.554], [5.422, 9.607, 23.24], [1.33, 6.27, 16.624], [6.508, 8.017, 20.386], [7.336, 2.431, 22.341], [6.166, 5.812, 21.588], [4.48, 4.342, 15.012], [3.023, 7.606, 20.724], [1.914, 2.227, 22.175], [0.814, 0.156, 20.076], [2.666, 0.299, 22.003], [5.988, 7.635, 23.41], [8.654, 6.202, 15.262], [9.216, 7.73, 18.698], [3.912, 4.981, 19.623], [6.308, 0.02, 21.623], [4.548, 3.851, 22.277], [7.829, 8.827, 17.595], [3.436, 6.296, 23.802], [2.929, 3.92, 21.056], [6.907, 6.129, 18.128], [10.005, 0.449, 18.317], [8.471, 9.022, 22.702], [9.815, 0.556, 22.146], [5.188, 0.918, 16.822], [8.827, 2.151, 24.38], [8.775, 6.719, 20.452], [1.763, 5.39, 21.768], [4.382, 1.042, 22.827], [7.589, 2.578, 18.662], [7.638, 1.11, 14.575], [8.104, 0.68, 23.261], [5.057, 9.375, 18.21], [10.115, 9.144, 21.486], [8.228, 3.807, 23.475], [8.83, 9.581, 19.801], [1.315, 3.278, 19.753], [3.822, 2.134, 20.299], [2.386, 7.423, 22.558], [1.381, 9.354, 22.306], [4.809, 2.805, 16.317], [8.119, 5.119, 16.928], [4.257, 9.251, 13.046], [4.968, 9.676, 16.482], [8.912, 3.488, 15.756], [1.69, 3.059, 18.077], [5.716, 8.334, 13.782], [0.109, 3.113, 15.881], [1.632, -0.001, 14.236], [3.45, 0.107, 14.146], [7.597, 5.99, 12.062], [2.255, 7.675, 17.611], [1.268, 4.256, 16.872], [2.514, 3.226, 14.105], [3.687, 1.717, 14.94], [8.373, 2.668, 14.289], [6.202, 1.003, 12.389], [2.844, 6.3, 15.365], [3.479, 9.508, 15.56], [6.14, 9.292, 15.213], [0.225, 9.032, 17.999]]}, "run_times": ["melt and quench of 2 cells with the learned potential PET-MAD, 64 runs (163 atoms): 2,232 to 5,127 s each on 4 vCPUs (AMD EPYC, Intel Xeon).", "r²SCAN relaxation, 123 runs (163 atoms): 96 to 1,731 s each on 16 vCPUs (AMD EPYC, Intel Xeon).", "HSE06 single point, 3 runs (163 atoms): 412 to 767 s each on 16 vCPUs (AMD EPYC, Intel Xeon)."]}